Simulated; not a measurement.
{"formula": "La4CoRu3Si4", "space_group": "P-4m2", "property": "Mössbauer parameters", "of": {"nucleus": "99Ru"}, "method": {"name": "r²SCAN", "program": "dft", "known_error": "In our tests its isomer shifts missed 11 measured ones by 0.06 mm/s on average, of a range of 1.9."}, "notes": ["The parameters are for atoms at rest. Velocities are for the γ ray of 89.4 keV. The coupling is eQVzz, for the excited level's tabulated quadrupole moment Q of +231 mb (Stone, IAEA, INDC(NDS)-0833, 2021). A site's number counts its element's sites in the structure's order.", "The isomer shift is against Ru metal, from the density at the nucleus by a straight line that is fitted to the measured shifts of 11 sites. Four of those are complex ions, which we calculated in salts of our own choice. We haven't compared this nucleus's calculated couplings with measured ones.", "The remaining notes are on the crystal's structure and ground state.", "r²SCAN puts the magnetic metals Cr, Fe and Co too low in energy beside many of their compounds, so one that has been made can seem unstable, most of all where that element is among its competing phases."], "structure": {"cell": {"a": 4.18, "c": 14.554}, "sites": [["La", "2g", 0, 0.5, 0.1552], ["La", "2g", 0, 0.5, 0.6574], ["Co", "1a", 0, 0, 0], ["Ru", "1b", 0.5, 0.5, 0], ["Ru", "1c", 0.5, 0.5, 0.5], ["Ru", "1d", 0, 0, 0.5], ["Si", "2g", 0, 0.5, 0.4187], ["Si", "2g", 0, 0.5, 0.9183]], "relaxed_in": "r²SCAN", "starting_structure": "a calculated one, made by putting other elements into a structure from the Materials Project or the Crystallography Open Database and relaxing it with the learned potential PET-OMat"}, "values": {"sites": {"Ru1": {"isomer_shift_mm_per_s": -0.17, "quadrupole_coupling_mm_per_s": -0.25, "Vzz_1e21_V_per_m2": -3.17, "asymmetry": 0, "Vzz_axis": "along c"}, "Ru2": {"isomer_shift_mm_per_s": -0.22, "quadrupole_coupling_mm_per_s": 0.52, "Vzz_1e21_V_per_m2": 6.68, "asymmetry": 0, "Vzz_axis": "along c"}, "Ru3": {"isomer_shift_mm_per_s": -0.22, "quadrupole_coupling_mm_per_s": 0.44, "Vzz_1e21_V_per_m2": 5.63, "asymmetry": 0, "Vzz_axis": "along c"}}, "mean_isomer_shift_mm_per_s": -0.2}, "ground_state": {"method": "r²SCAN", "program": "dft", "energy_above_hull_meV_per_atom": 14, "magnetic_order": "none"}, "notes_on_the_results": {"notes": ["By Löwdin's projections, Ru1's d orbitals hold 7.47 electrons, and dxy + dx²−y² − (dxz + dyz)/2 − dz² is −0.21, with z along the axis of Vzz; Ru2's d orbitals hold 7.48 electrons, and dxy + dx²−y² − (dxz + dyz)/2 − dz² is −0.19, with z along the axis of Vzz; Ru3's d orbitals hold 7.48 electrons, and dxy + dx²−y² − (dxz + dyz)/2 − dz² is −0.18, with z along the axis of Vzz. These counts move charge from anions to cations, so they compare only between sites with like neighbours, and to about 0.03 electron. A positive imbalance makes Vzz more positive, but uneven p orbitals, which aren't counted, often outweigh it."]}, "run_times": {"this_property": ["r²SCAN single point with electric field gradients (12 atoms, 726 k-points): 21 s on 16 vCPUs (AMD EPYC).", "r²SCAN single point with electric field gradients (12 atoms, 392 k-points): 52 s on 4 vCPUs (AMD EPYC).", "r²SCAN single point (12 atoms, 392 k-points): 70 s on 4 vCPUs (AMD EPYC).", "Together these used 14 vCPU-minutes."]}}